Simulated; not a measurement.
{"formula": "MgNb2O6", "space_group": "Pbcn", "property": "Seebeck coefficient against doping and temperature", "of": {"carriers": "electrons"}, "method": {"name": "Boltzmann equation at a constant relaxation time, on HSE06's bands with spin–orbit coupling, as our own script fitted them to its levels and r²SCAN's", "program": "The DFT code and BoltzTraP2 26.3.1", "known_error": "In our only tests with gaps over 1 eV in r²SCAN, on three oxides and TiCoSb, whose gaps reach 2.2 eV, it fell short of all 14 measured coefficients, typically by a third. Our checks add no k-points between the lines that a note describes, so a value can occasionally be off by several times what they show, above all where many bands cross near an edge, as in a supercell."}, "notes": ["Each mass is that of one parabolic band with as many electrons and the same conductivity or Seebeck coefficient.", "The values without an axis are for grains of all orientations side by side.", "While one sign of carrier conducts, the coefficient depends on how the relaxation time changes with energy, and not on its length. The second set of values has scattering in proportion to the density of states, which in doped crystals missed measurements by more, nearly always falling short, and sometimes had the wrong sign.", "Doping only moves the Fermi level in the static crystal's bands, which is crude at 10²¹ per cm³. Phonon drag and polarons are left out, and whether the crystal can be so doped or so heated isn't calculated.", "The remaining notes are on the crystal's structure and ground state.", "In a wide-gap oxide of Ti, V, Nb, Ta, Mo or W, the gap in r²SCAN is typically 0 to 15% below the measured edge of absorption, by our tests."], "caution": "Some of these results are doubtful; see the notes after them.", "structure": {"cell": {"a": 14.218, "b": 5.716, "c": 5.028}, "sites": [["Mg", "4c", 0, 0.1655, 0.25], ["Nb", "8d", 0.1597, 0.3161, 0.748], ["O", "8d", 0.0793, 0.1154, 0.5904], ["O", "8d", 0.0958, 0.3948, 0.0714], ["O", "8d", 0.2444, 0.375, 0.4202]], "relaxed_in": "r²SCAN", "starting_structure": "a measured one from the Crystallography Open Database"}, "values": {"net_doping_per_cm3": [1e+18, 1e+19, 1e+20, 1e+21], "seebeck_coefficient_microvolt_per_K": {"300 K": [-739, -541, -345, -162], "600 K": [-816, -618, -420, -224], "900 K": [-855, -657, -458, -260]}, "seebeck_coefficient_with_scattering_by_density_of_states_microvolt_per_K": {"300 K": [-640, -442, -249, -86], "600 K": [-753, -555, -357, -166], "900 K": [-816, -617, -419, -225]}, "seebeck_coefficient_by_axis_microvolt_per_K": {"a": {"300 K": [-640, -442, -246, null], "600 K": [null, null, null, null], "900 K": [null, null, null, null]}, "b": {"300 K": [-748, -550, -355, -175], "600 K": [-821, -622, -424, -227], "900 K": [-851, -653, -454, -255]}, "c": {"300 K": [-747, -549, -352, -157], "600 K": [-817, -618, -420, -223], "900 K": [-861, -662, -464, -267]}}, "conductivity_over_relaxation_time_1e18_per_ohm_m_s": {"300 K": [0.0053, 0.053, 0.52, 4.6], "600 K": [0.003, 0.03, 0.29, 2.7], "900 K": [0.0019, 0.019, 0.19, 1.8]}, "conductivity_over_relaxation_time_by_axis_1e18_per_ohm_m_s": {"a": {"300 K": [0.0014, 0.013, 0.12, null], "600 K": [null, null, null, null], "900 K": [null, null, null, null]}, "b": {"300 K": [0.0077, 0.076, 0.75, 6.8], "600 K": [0.0046, 0.046, 0.45, 4.2], "900 K": [0.003, 0.03, 0.3, 2.8]}, "c": {"300 K": [0.007, 0.07, 0.69, 6.3], "600 K": [0.0039, 0.039, 0.39, 3.6], "900 K": [0.0026, 0.026, 0.26, 2.4]}}, "fermi_level_above_the_conduction_band_bottom_eV": {"300 K": [-0.15, -0.09, -0.03, 0.04], "600 K": [-0.39, -0.27, -0.15, -0.02], "900 K": [-0.64, -0.46, -0.28, -0.1]}, "conductivity_mass_in_electron_masses": {"300 K": [5.3, 5.3, 5.4, 6.2], "600 K": [9.5, 9.5, 9.6, 10], "900 K": [15, 15, 15, 16]}, "seebeck_mass_in_electron_masses": {"300 K": [6.7, 6.7, 6.8, 6.8], "600 K": [6.1, 6.1, 6.1, 5.9], "900 K": [5.5, 5.5, 5.5, 5.3]}, "highest_power_factor_over_relaxation_time_1e10_W_per_m_K2_s": {"300 K": 12, "600 K": 14, "900 K": 12}, "doping_at_that_power_factor_per_cm3": {"300 K": 9e+20, "600 K": 1e+21, "900 K": 1e+21}, "seebeck_coefficient_at_that_power_factor_microvolt_per_K": {"300 K": -173, "600 K": -224, "900 K": -260}, "gap_of_these_bands_eV": 5.2}, "ground_state": {"method": "r²SCAN", "program": "dft", "energy_above_hull_meV_per_atom": 0, "magnetic_order": "none"}, "notes_on_the_results": {"notes": ["The electrons are so heavy that they may hop rather than move in bands, which the calculation assumes.", "The bands are r²SCAN's, corrected by a fit to HSE06's own levels at 36 k-points. Near the edges the fit misses a point that is left out of it by about 6 meV, on average.", "The bands have a gap of 5.20 eV, against a gap of 4.11 eV in r²SCAN with spin–orbit coupling.", "The sums count the calculated bands' states within 1.2 eV of the band edges, with BoltzTraP2's limit on the Fermi function's argument (fd._FD_XMAX) set to 60. For the second set, our script finds the mean squared velocity at each energy in bins of 0.005 meV, on up to eight randomly shifted k-meshes.", "BoltzTraP2 interpolated the bands from 270 k-points that symmetry leaves distinct, and misses further points near the edges by about 1 meV. The crystal's lattice planes lie up to 14.2 Å apart, so each k-point near a band edge was put on a line of 16 across the zone, at right angles to those planes. As a check, the sums were repeated with lines of half as many, and with a Fourier series that is smoother from one line to the next, each time with other random shifts. That changes the given tables of Seebeck coefficients and conductivities by 5% or less, with a coefficient's size taken as at least 86 μV/K and at most 500. Any that it changes by over 5%, or doesn't give, is null, as is an axis's coefficient wherever its conductivity is. So is any mass or power factor that rests on one, or itself changes by over 10%, or whose best doping isn't settled.", "The highest power factor is sought among the dopings of 10¹⁷ to 10²¹ per cm³ that give the coefficient the carriers' own sign, and leave the Fermi level within 0.5 eV of the gap. At 600 and 900 K it is still rising at one of those limits."]}, "run_times": {"this_property": ["r²SCAN+SOC single point with band energies, 9 runs (36 atoms, 24 k-points): from 25 s (bands at 6 k-points) to 2.7 min (bands at 46 k-points) on 16 vCPUs, summing to 12 min.", "Gaussian-process model of a hybrid's correction to the bands, 3 runs: 1 to 2 s each on 4 vCPUs (AMD EPYC), summing to 4 s.", "HSE06+SOC single point with band energies, 5 runs (36 atoms, 12 k-points, bands at 6 k-points, light settings): 2.4 to 3.6 min each on 32 vCPUs (AMD EPYC), summing to 14 min.", "BoltzTraP2, band interpolation and Boltzmann transport, 3 runs (36 atoms, 40 bands): from 49 s (150 irreducible k-points) to 71 s (270 irreducible k-points) on 4 vCPUs (AMD EPYC), summing to 3.0 min.", "Together these used 11 vCPU-hours."]}}